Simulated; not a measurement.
{"material": "Fm-3m Yb(100) on Pnma Ir₃Si₄(100)", "family": "joints between two conductors", "design": {"substrate": "Ir3Si4", "film": "Yb", "fit": 1}, "method": "One abrupt interface between two stoichiometric slabs in vacuum, at 0 K, with the film strained to the substrate. Indices are on the axes of each space group's standard setting. Each crystal was relaxed beforehand in r²SCAN+rVV10 in VASP. The learned potential PET-MAD ranked its faces and endings, and with D3 chose the arrangement, and but for magnetic metals and some other magnets set the film's thinning and inner displacements and each slab's far face, which DFT holds as they are. r²SCAN+rVV10 in our DFT code (PAW, 480 eV, dipole correction) relaxed up to 6 Å on each side of the interface, and the same atoms of each slab alone, for up to three pairs of endings. The values are those of the pair with the highest work of separation less the cost of its two cuts, which is the potential's less what the bare slabs gain in DFT.", "check_against_measurements": {"summary": "The works were compared with published values for 30 pairs. The 6 pairs of solid elements, whose values rest on estimated surface energies, were 0.27 J/m² off (root mean square), but the 24 of a metal on a carbide, nitride or boride, mostly measured as liquid drops and then raised by 28% (the median by which the solid metals' calculated surface energies exceed their liquids' measured surface tensions), were 1.3 J/m² too high on average, and their differences hardly beat predicting none (1.15 against 1.26 J/m²). The work functions of 41 faces, nearly all of elements, were 0.31 eV off, and 0.11 eV too low on average. Works between other compounds, and the distance, are unchecked. About a fifth of the library was added after this comparison: most of its magnets, ordered alloys and semimetals, every crystal of over 24 atoms, and those with Pr, Nd or a noble gas.", "properties": {"work of separation": {"bar": "missed, with an error in a change of 1.18 J/m², against a bar of 0.45 and 1.44 for predicting no change", "least_change_taken_as_resolved": "1.45 J/m²"}, "contact potential": {"bar": "missed, with an error in a change of 0.41 eV, against a bar of 0.30 and 0.82 for predicting no change", "least_change_taken_as_resolved": "0.45 eV"}}}, "warnings": ["Only those faces of Ir₃Si₄ that have small cells were tried, so it may have one of lower energy.", "Nothing tests how far the two crystals would react in time, or whether this interface could be grown. Other faces, endings or oxygen contents can give very different values."], "caution": "Some of these results are doubtful; see the notes after them.", "substrate": {"formula": "Ir3Si4", "space_group": "Pnma", "lattice_lengths_A": [18.859, 3.691, 5.79], "face": "(100)", "cells_in_the_ending": 1, "outer_planes_before_relaxing": "Si, Ir at 0.3 Å, Ir at 1.5 Å, Si at 1.9 Å", "on_the_relaxed_bare_face": "each element's outermost atom lies at a depth of 0.0 Å for Si and 0.3 Å for Ir", "bare_work_function_eV": 4.76}, "film": {"formula": "Yb", "space_group": "Fm-3m", "lattice_lengths_A": [5.35, 5.35, 5.35], "face": "(100)", "cells_in_the_ending": 1, "outer_planes_before_relaxing": "Yb, Yb at 2.7 Å", "note": "The lattice lengths are the unstrained crystal's, and the bare levels the strained film's.", "bare_work_function_eV": 2.71}, "fit": "3 cells of Yb(100) on 2 of Ir₃Si₄(100), with [011] along [010], in 42.7 Å² and 71 atoms; the film is strained by +2.1% and −2.4% in the plane and +0.1% along its normal", "values": {"work_of_separation_J_per_m2": 2.81, "shortest_distance_across_A": 2.83, "contact_potential_eV": -2.05}, "standard_errors": {"work_of_separation_J_per_m2": 0.06, "contact_potential_eV": 0.11, "shortest_distance_across_A": 0.04}, "definitions": {"work_of_separation_J_per_m2": "The energy to part the interface into two relaxed slabs, with the film still strained.", "shortest_distance_across_A": "The shortest distance between an atom of the substrate and one of the film.", "contact_potential_eV": "The film's work function less the substrate's, on the bare faces that join.", "standard_errors": "Rough allowances for tied endings, a field in a slab, charge in r²SCAN's bands or a semimetal's gap on the k-mesh. They aren't statistical, and leave out the method's own error."}, "search": ["the learned potential PET-MAD, with D3's dispersion, relaxed 30 placings of 3 pairs of endings, and has a work of separation of 2.55 J/m² for this one", "Ir₃Si₄ ends, before relaxing and in one cell of its face, in Si, Ir at 0.3 Å, Ir at 1.5 Å, Si at 1.9 Å", "the potential has no spin, and was given Ca in place of Yb"], "other_endings": ["in the same DFT with Ir₃Si₄ ending in Si, Ir₂ at 1.0 Å, Si at 1.6 Å, Si at 2.6 Å, which ranks 0.02 J/m² behind: contact potential −2.11 eV and work of separation 2.92 J/m², with a bare work function of 4.82 eV for Ir₃Si₄ and Yb–Si nearest across (its joined cell's furthest atom, of Yb, moved 0.84 Å)", "in the same DFT with Ir₃Si₄ ending in Si, Si at 1.0 Å, Ir₂ at 1.6 Å, Si at 2.6 Å, which ranks 0.02 J/m² behind: contact potential −1.83 eV and work of separation 2.78 J/m², with a bare work function of 4.53 eV for Ir₃Si₄ and Yb–Si nearest across (its joined cell's furthest atom, of Yb, moved 1.47 Å; less sure, for a rearranged joined cell)", "another pair of endings ties with the first, in this ranking or in the potential's alone, so its values could have come first"], "bonding": "shortest distance across 2.83 Å (Yb–Ir, the film's atom first); contacts within 1.17 times their covalent radii and 0.7 Å of both atoms' shortest: Yb–Ir 16.4 per nm² at 2.83–3.05 Å, Yb–Si 16.4 per nm² at 2.87–3.15 Å", "structure": {"cell_A": [[3.691, 0.0, 0.0], [0.0, 11.58, 0.0], [0.0, 0.0, 44.8]], "symbols": "Si Si Ir Ir Si Si Ir Ir Si Si Si Ir Ir Si Si Si Ir Ir Si Si Ir Ir Si Si Si Ir Ir Si Si Si Ir Ir Si Si Ir Ir Si Si Si Ir Ir Si Si Si Ir Ir Si Si Ir Ir Si Si Si Ir Ir Si Yb Yb Yb Yb Yb Yb Yb Yb Yb Yb Yb Yb Yb Yb Yb", "substrate_atoms": 56, "positions_from_the_learned_potential_A": [[0.92, 0.45, 6.77], [2.77, 3.46, 7.68], [0.92, 2.2, 8.33], [2.76, 5.74, 8.25], [0.92, 4.49, 9.26], [2.77, 1.64, 10.05], [0.92, 2.91, 11.11], [2.77, 5.17, 11.1], [0.92, 0.64, 11.67], [2.77, 3.34, 12.68], [2.77, 0.15, 13.45], [0.92, 1.76, 13.8], [2.77, 4.03, 14.98], [0.92, 5.64, 15.33], [0.92, 2.45, 16.1], [2.77, 5.14, 17.1], [0.92, 0.62, 17.67], [2.77, 2.9, 17.71], [0.92, 4.15, 18.73], [2.77, 1.27, 19.49], [0.92, 11.57, 20.47], [2.76, 3.54, 20.54], [0.92, 2.26, 21.1], [2.76, 5.42, 22.11], [2.77, 2.7, 22.87], [0.93, 1.19, 23.2], [2.77, 4.6, 24.29], [0.93, 3.16, 24.68], [0.92, 6.24, 6.77], [2.77, 9.25, 7.68], [0.92, 7.99, 8.33], [2.76, 11.53, 8.25], [0.92, 10.28, 9.26], [2.77, 7.43, 10.05], [0.92, 8.7, 11.11], [2.77, 10.96, 11.1], [0.92, 6.43, 11.67], [2.77, 9.13, 12.68], [2.77, 5.94, 13.45], [0.92, 7.55, 13.8], [2.77, 9.82, 14.98], [0.92, 11.43, 15.33], [0.92, 8.24, 16.1], [2.77, 10.93, 17.1], [0.92, 6.41, 17.67], [2.77, 8.69, 17.71], [0.92, 9.94, 18.73], [2.77, 7.05, 19.49], [0.92, 5.79, 20.49], [2.76, 9.32, 20.54], [0.92, 8.04, 21.12], [2.77, 11.2, 22.09], [2.76, 8.53, 22.88], [0.91, 7.01, 23.26], [2.76, 10.44, 24.29], [0.91, 9.09, 24.75], [2.78, 7.65, 38.03], [0.94, 5.72, 35.22], [2.78, 7.65, 32.36], [0.91, 5.98, 29.48], [2.75, 7.11, 25.87], [2.78, 3.79, 38.03], [0.94, 1.86, 35.22], [2.78, 3.79, 32.36], [0.93, 1.64, 29.62], [2.76, 3.63, 27.04], [2.78, 11.51, 38.03], [0.94, 9.58, 35.22], [2.78, 11.51, 32.36], [2.76, 9.62, 28.78], [0.89, 0.33, 26.08]], "relaxed_positions_A": [[0.92, 0.45, 6.77], [2.77, 3.46, 7.68], [0.92, 2.2, 8.33], [2.76, 5.74, 8.25], [0.92, 4.49, 9.26], [2.77, 1.64, 10.05], [0.92, 2.91, 11.11], [2.77, 5.17, 11.1], [0.92, 0.64, 11.67], [2.77, 3.34, 12.68], [2.77, 0.15, 13.45], [0.92, 1.76, 13.8], [2.77, 4.03, 14.98], [0.92, 5.64, 15.33], [0.92, 2.45, 16.1], [2.77, 5.14, 17.1], [0.92, 0.62, 17.67], [2.77, 2.9, 17.71], [0.92, 4.15, 18.73], [2.77, 1.26, 19.5], [0.92, 11.58, 20.47], [2.77, 3.53, 20.54], [0.92, 2.25, 21.11], [2.77, 5.39, 22.14], [2.77, 2.66, 22.87], [0.92, 1.13, 23.19], [2.77, 4.52, 24.32], [0.93, 3.1, 24.71], [0.92, 6.24, 6.77], [2.77, 9.25, 7.68], [0.92, 7.99, 8.33], [2.76, 11.53, 8.25], [0.92, 10.28, 9.26], [2.77, 7.43, 10.05], [0.92, 8.7, 11.11], [2.77, 10.96, 11.1], [0.92, 6.43, 11.67], [2.77, 9.13, 12.68], [2.77, 5.94, 13.45], [0.92, 7.55, 13.8], [2.77, 9.82, 14.98], [0.92, 11.43, 15.33], [0.92, 8.24, 16.1], [2.77, 10.93, 17.1], [0.92, 6.41, 17.67], [2.77, 8.69, 17.71], [0.92, 9.94, 18.73], [2.77, 7.06, 19.52], [0.92, 5.8, 20.5], [2.77, 9.32, 20.56], [0.92, 8.04, 21.16], [2.77, 11.18, 22.13], [2.77, 8.52, 22.91], [0.92, 6.97, 23.26], [2.76, 10.42, 24.35], [0.92, 9.06, 24.89], [2.78, 7.56, 37.04], [0.93, 5.64, 34.22], [2.78, 7.57, 31.37], [0.92, 5.98, 28.83], [2.76, 7.01, 25.67], [2.78, 3.7, 37.04], [0.93, 1.78, 34.22], [2.78, 3.71, 31.37], [0.93, 1.51, 29.08], [2.77, 3.52, 27.02], [2.78, 11.42, 37.04], [0.93, 9.5, 34.22], [2.78, 11.43, 31.37], [2.75, 9.54, 27.98], [0.91, 0.39, 25.97]], "largest_force_eV_per_A": 0.053}, "notes_on_the_results": {"warnings": ["The joined cell has rearranged, moving an atom of Yb in Yb by 2.0 Å, and another search could end elsewhere."]}, "run_times": ["structure search with the learned potential PET-MAD and D3 (71 atoms): 223 s on 16 vCPUs (Intel Xeon).", "r²SCAN+rVV10 relaxation of a slab in our DFT code, 4 runs (15 to 71 atoms): 181 to 2,017 s each on 16 vCPUs (Intel Xeon).", "r²SCAN+rVV10 single point of a slab in our DFT code, 4 runs (15 to 71 atoms): 171 to 1,683 s each on 16 vCPUs (Intel Xeon).", "r²SCAN+rVV10 relaxation of a slab in our DFT code, 3 runs (56 atoms): 64 to 206 s each on 16 vCPUs (AMD EPYC, Intel Xeon).", "r²SCAN+rVV10 single point of a slab in our DFT code, 3 runs (56 atoms): 80 to 113 s each on 16 vCPUs (Intel Xeon)."]}